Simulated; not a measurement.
{"formula": "TlCr2V3S8", "space_group": "Cm", "property": "phonon spectrum", "method": {"name": "harmonic phonons by finite displacements in r²SCAN", "program": "Our DFT code for the forces and phonopy 4.13 for the interpolation, with our own scripts for the force constants and sums", "known_error": "In our tests of r²SCAN, 11 of 136 crystals with a measured structure had an imaginary mode, and in 7 crystals whose lowest mode was at 20i to 73i cm⁻¹, VASP's lay within 9 cm⁻¹ of it."}, "notes": ["The force constants are from frozen waves at 6 distinct wavevectors, on a superlattice that is at least 6 Å across.", "The LO–TO splitting is from Born charges and ε∞ found by perturbation theory in our DFT code with PBEsol+U, on the crystal as relaxed in PBEsol+U, with a U of 2.8 eV on Cr and 2.4 eV on V, so the longitudinal modes and the highest frequency are less sure than the rest.", "The optical frequencies at Γ are without the shift of the longitudinal modes.", "The zone's boundary is listed only where a wave doubles the cell.", "The forces are those of its calculated ferrimagnetic order at 0 K.", "The dispersion's lines are in the reciprocal axes of the conventional cell, and run from Γ up to the wave that doubles the primitive cell. A point with * is interpolated, which is least sure for the lowest branches, and can make a real mode imaginary. At ζ = 0 the longitudinal modes have their shift for that direction. On a superlattice under 10 Å across, a low mode with * can be off by half or more, as one was in our test of HfVGe.", "A negative frequency is an imaginary one.", "Wavevectors q are in the reciprocal axes of the conventional cell.", "The vibrations are calculated without spin–orbit coupling, which can shift them with such heavy atoms.", "The remaining notes are on the crystal's structure and ground state.", "r²SCAN can choose the wrong magnetic order, or give one to a crystal that really has none."], "caution": "Some of these results are doubtful; see the notes after them.", "structure": {"cell": {"a": 17.646, "b": 3.478, "c": 8.695, "beta": 104.15}, "sites": [["Tl", "2a", 0, 0, 0], ["Cr", "2a", 0.1981, 0, 0.828], ["Cr", "2a", 0.7883, 0, 0.1621], ["V", "2a", 0.1493, 0, 0.4705], ["V", "2a", 0.4874, 0, 0.5015], ["V", "2a", 0.844, 0, 0.5161], ["S", "2a", 0.0676, 0, 0.6539], ["S", "2a", 0.2575, 0, 0.3406], ["S", "2a", 0.3228, 0, 0.0074], ["S", "2a", 0.4081, 0, 0.682], ["S", "2a", 0.5775, 0, 0.3196], ["S", "2a", 0.664, 0, 0.9832], ["S", "2a", 0.7333, 0, 0.6514], ["S", "2a", 0.9203, 0, 0.3332]], "relaxed_in": "r²SCAN", "starting_structure": "a calculated one from the Materials Project"}, "values": {"has_imaginary_modes": true, "most_imaginary_frequency_cm-1": -17, "most_imaginary_at": "q = (1/2, 1/2, 1/2)", "highest_frequency_cm-1": 409, "optical_frequencies_at_gamma_cm-1": [19, 29, 45, 104, 104, 114, 114, 140, 146, 157, 159, 171, 184, 208, 224, 237, 238, 254, 260, 264, 272, 278, 286, 292, 296, 300, 307, 308, 313, 315, 320, 328, 333, 338, 343, 358, 361, 369, 402], "highest_longitudinal_frequency_at_gamma_cm-1": 408, "frequencies_at_zone_boundary_cm-1": {"q = (1/2, 1/2, 1/2)": [-17, 23, 62, 113, 137, 141, 147, 149, 155, 160, 164, 176, 184, 184, 197, 217, 224, 228, 231, 239, 250, 263, 274, 282, 288, 291, 294, 300, 301, 306, 309, 309, 314, 320, 321, 324, 328, 335, 339, 348, 364, 376], "q = (1/2, 1/2, 0)": [-17, 23, 63, 111, 137, 143, 146, 153, 156, 160, 166, 175, 177, 183, 201, 222, 225, 226, 231, 238, 246, 262, 276, 282, 288, 293, 295, 297, 300, 304, 305, 309, 315, 316, 321, 325, 329, 337, 340, 349, 366, 376], "q = (1, 0, 0)": [16, 29, 36, 50, 62, 77, 91, 99, 111, 115, 130, 143, 153, 157, 168, 175, 206, 236, 238, 239, 254, 260, 263, 265, 282, 286, 292, 300, 301, 307, 307, 312, 316, 324, 325, 335, 347, 349, 356, 362, 379, 395], "q = (0, 0, 1/2)": [16, 23, 40, 46, 54, 80, 91, 92, 98, 115, 136, 144, 150, 161, 168, 191, 210, 222, 238, 240, 259, 260, 264, 272, 280, 285, 293, 297, 299, 304, 309, 312, 312, 325, 333, 341, 345, 349, 355, 362, 365, 409], "q = (1, 0, 1/2)": [16, 25, 39, 47, 57, 90, 94, 95, 103, 108, 115, 147, 157, 164, 175, 187, 206, 224, 239, 247, 253, 259, 264, 265, 277, 286, 292, 297, 298, 306, 309, 312, 318, 326, 332, 341, 347, 350, 352, 357, 368, 398]}, "dispersion_cm-1": {"(ζ, 0, 0)": {"ζ = 0": [0, 0, 0, 19, 36, 46, 104, 106, 114, 114, 140, 146, 157, 159, 171, 184, 208, 224, 238, 239, 254, 260, 264, 273, 279, 286, 292, 296, 300, 307, 308, 313, 315, 320, 328, 336, 338, 348, 360, 365, 376, 402], "ζ = 1/2*": [15, 24, 31, 37, 46, 61, 94, 97, 115, 121, 135, 150, 151, 158, 168, 180, 208, 228, 239, 240, 254, 260, 263, 269, 281, 286, 292, 298, 300, 307, 307, 313, 316, 321, 327, 335, 343, 349, 358, 363, 377, 399], "ζ = 1": [16, 29, 36, 50, 62, 77, 91, 99, 111, 115, 130, 143, 153, 157, 168, 175, 206, 236, 238, 239, 254, 260, 263, 265, 282, 286, 292, 300, 301, 307, 307, 312, 316, 324, 325, 335, 347, 349, 356, 362, 379, 395]}, "(0, ζ, 0)": {"ζ = 0": [0, 0, 0, 24, 29, 45, 104, 105, 114, 114, 140, 146, 157, 160, 171, 184, 208, 224, 237, 243, 253, 261, 264, 272, 278, 286, 296, 297, 300, 308, 309, 315, 320, 328, 330, 333, 338, 343, 358, 361, 369, 402], "ζ = 1/2*": [-17, 23, 63, 111, 137, 143, 146, 153, 156, 160, 166, 175, 177, 182, 201, 222, 224, 226, 230, 239, 245, 262, 276, 282, 288, 294, 295, 297, 299, 302, 305, 312, 313, 317, 322, 324, 329, 336, 341, 349, 366, 376], "ζ = 1": [16, 29, 36, 50, 62, 77, 91, 99, 111, 115, 130, 143, 153, 157, 168, 175, 206, 236, 238, 239, 254, 260, 263, 265, 282, 286, 292, 300, 301, 307, 307, 312, 316, 324, 325, 335, 347, 349, 356, 362, 379, 395]}, "(0, 0, ζ)": {"ζ = 0": [0, 0, 0, 19, 29, 53, 104, 104, 114, 114, 140, 146, 158, 159, 172, 184, 208, 224, 238, 242, 254, 260, 264, 274, 278, 286, 292, 296, 300, 307, 310, 313, 315, 320, 328, 338, 341, 347, 359, 361, 369, 408], "ζ = 1/4*": [16, 20, 34, 35, 40, 60, 94, 99, 112, 115, 137, 148, 151, 160, 171, 188, 208, 224, 239, 240, 257, 260, 264, 273, 279, 286, 292, 297, 299, 306, 308, 313, 313, 324, 332, 337, 344, 349, 356, 360, 368, 408], "ζ = 1/2": [16, 23, 40, 46, 54, 80, 91, 92, 98, 115, 136, 144, 150, 161, 168, 191, 210, 222, 238, 240, 259, 260, 264, 272, 280, 285, 293, 297, 299, 304, 309, 312, 312, 325, 333, 341, 345, 349, 355, 362, 365, 409]}}, "density_of_states": {"bin_width_cm-1": 25, "percent_of_modes": [2, 3, 2, 2, 6, 7, 7, 5, 6, 7, 7, 10, 16, 10, 5, 2, 0], "percent_imaginary": 1.0}, "mean_frequency_cm-1": null, "zero_point_energy_meV_per_atom": null, "vibrational_entropy_J_per_K_mol_atoms": null, "isochoric_heat_capacity_J_per_K_mol_atoms": null}, "ground_state": {"method": "r²SCAN", "program": "our DFT code", "energy_above_hull_meV_per_atom": 5, "magnetic_order": "ferrimagnetic"}, "notes_on_the_results": {"notes": ["There are imaginary modes at 2 of the 6 wavevectors that were calculated. The lowest calculated mode is 17i cm⁻¹ at q = (1/2, 1/2, 1/2). It has 100% of its kinetic energy on Tl, and moves the atoms mostly along a. Tl moves furthest. So the crystal would probably distort at 0 K, unless zero-point motion prevents it. Heat can make such a structure stable, which harmonic phonons can't show.", "The sums over the modes don't count as values, since they need every mode to be real. With every imaginary mode, which is 1.0% of all, taken as a real one of the same size, the sums over the zone give a mean frequency of 232 cm⁻¹, a zero-point energy of 43.1 meV per atom, and at 298 K an entropy of 27.8 and a heat capacity of 22.2 J/(K·mol of atoms).", "The remaining notes are on the crystal's structure and ground state.", "The crystal's relaxation began in space group C2/m with 14 atoms in the primitive cell, and didn't keep that symmetry.", "Against the structure on which the magnetic orders were first compared, the lowest one's relaxation shifts atoms by up to 0.14 Å.", "Without a U, the gap in r²SCAN of a compound with moments on an open d shell can be several times too narrow."]}, "run_times": {"this_property": ["Our DFT code, r²SCAN single point, 225 runs (spin-polarised): from 29 s (14 atoms, 192 k-points) to 2.6 min (28 atoms, 96 k-points) on 16 vCPUs, summing to 5.9 h.", "Our DFT code, PBEsol+U single point, 6 runs (14 atoms, spin-polarised): from 13 s (24 k-points, light settings) to 35 s (48 k-points) on 4 vCPUs (AMD EPYC), summing to 2.5 min.", "Our DFT code, PBEsol+U single point (14 atoms, 192 k-points, spin-polarised): 44 s on 16 vCPUs (AMD EPYC).", "Our DFT code, PBEsol+U search for the lowest filling of the orbitals, 3 runs (14 atoms, spin-polarised, light settings): from 19 s (20 k-points) to 58 s (15 k-points) on 4 vCPUs (AMD EPYC), summing to 1.7 min.", "Our DFT code, PBEsol+U relaxation, 4 runs (14 atoms, spin-polarised): from 18 s (84 k-points, 2 steps) to 69 s (96 k-points, 10 steps) on 16 vCPUs (AMD EPYC), summing to 2.7 min.", "Our DFT code, PBEsol+U single point with band energies, 3 runs (14 atoms, 176 k-points, spin-polarised): from 29 s (bands at 15 k-points) to 79 s (bands at 277 k-points) on 16 vCPUs (AMD EPYC), summing to 2.4 min.", "Our DFT code, PBEsol+U DFPT permittivity and Born charges with their ground state (14 atoms, 90 k-points, 192-point k-mesh for the density and further k-points of its own for the field's response, spin-polarised): 7.9 min on 16 vCPUs (AMD EPYC).", "phonopy, phonon spectrum and thermal properties from given force constants (14 atoms): 6 s on 4 vCPUs (AMD EPYC).", "phonopy, phonon density of states from given force constants (14 atoms): 3 s on 4 vCPUs (AMD EPYC).", "phonopy, phonon dispersion from given force constants (14 atoms): 2 s on 4 vCPUs (AMD EPYC).", "Together these used 99 vCPU-hours."]}}